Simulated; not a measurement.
{"formula": "YOF", "space_group": "R-3m", "property": "a dopant's or impurity's charge states, levels and formation energy", "of": {"defect": "interstitial Si"}, "series": ["Guests between the atoms in YOF (R-3m)", "Si between the atoms in different crystals"], "results": {"r²SCAN": {"method": {"name": "r²SCAN supercell at one k-point, searched from several starting structures in PBEsol, corrected for its size, and set against HSE06's band edges, with the energies of the states that are stable or nearly so from a larger supercell of 132 atoms", "program": "VASP 6.6.1 for the supercells and the alignment of the band edges, and our DFT code for the host's permittivities, gap in HSE06 and competing phases, with our own scripts for the search, the relaxations and the size correction", "known_error": "As it's run here, against 10 measured levels of interstitials (all in Si or Ge), this method was 0.08 eV off on average, or 7% of the gap (18% at worst), where guessing mid-gap is 27% off. Any that it didn't find in the gap (2) count as at its edge. That passed our mark. The tests of the method as it's run here weren't blind: the calculation, and our rules for which values count, were refined after results on those cases had been seen, though nothing was fitted to them. Formation energies were checked only for 8 interstitial 3d metals in Si, and were 0.43 eV (16%) from measured ones on average, and mostly too low.", "formation_energies": "They are VASP's, all lowered by 0.18 eV, which is our DFT code's difference from it on single points at a charge of +4, each with its own elements. That is because VASP's PAW files here are lighter. At a charge of 0 the shifted energy still lies about 0.10 eV below our DFT code's."}, "values": {"host_band_gap_in_HSE06_eV": 6.64, "stable_charges": [4, 2, 0, -2], "further_charges_may_be_stable": true, "transition_levels": [{"charges": "+4/+2", "above_valence_band_eV": 3.59, "below_conduction_band_eV": 3.05}, {"charges": "+2/0", "above_valence_band_eV": 4.78, "below_conduction_band_eV": 1.86}, {"charges": "0/-2", "above_valence_band_eV": 4.99, "below_conduction_band_eV": 1.65}], "formation_energy_with_fermi_level_at_valence_band_top_eV": {"+4": -9.68, "+2": -2.49, "+1": 2.29, "0": 7.06, "-1": 12.29, "-2": 17.04}, "formation_energy_with_fermi_level_in_mid_gap_eV": 3.6, "growth_for_these_energies": {"favours_the_defect": "most", "chemical_potentials_from_elements_at_0_K_eV": {"Si": 0.0}, "in_equilibrium_with": ["elemental Si"]}}, "bader_charges": {"method": "Bader's partition of r²SCAN's density in our DFT code, on VASP's structures and spins, in units of e. They are usually much smaller than formal charges.", "by_the_cell's_charge": {"+4": {"guest": 3.3, "nearest_neighbours": [{"element": "O", "count": 4, "mean_charge": -1.58, "in_the_perfect_crystal": -1.44}]}, "+2": {"guest": 1.81, "nearest_neighbours": [{"element": "O", "count": 3, "mean_charge": -1.58, "in_the_perfect_crystal": -1.44}]}, "0": {"guest": 0.72, "nearest_neighbours": [{"element": "O", "count": 2, "mean_charge": -1.56, "in_the_perfect_crystal": -1.44}]}, "−2": {"guest": -0.65, "nearest_neighbours": [{"element": "O", "count": 1, "mean_charge": -1.54, "in_the_perfect_crystal": -1.44}]}, "−3": {"guest": -0.67, "nearest_neighbours": [{"element": "O", "count": 1, "mean_charge": -1.55, "in_the_perfect_crystal": -1.44}]}, "−4": {"guest": -0.7, "nearest_neighbours": [{"element": "O", "count": 1, "mean_charge": -1.56, "in_the_perfect_crystal": -1.44}]}}}, "second_code": {"method": "Our DFT code repeated the stable states in r²SCAN as single points on VASP's structures and spins, with its own PAW files and its own energies of the elements. It then searched each for a lower electronic state, with the spin free and the atoms held. The structures, the band edges, any change in a larger supercell and any hydrogen-like estimate are taken from the first calculation, so those aren't checked.", "levels_above_valence_band": {"(+4/+2)": {"VASP_eV": 3.59, "dft_eV": 3.63, "difference_as_percent_of_the_gap": 0.6}, "(+2/0)": {"VASP_eV": 4.78, "dft_eV": 4.79, "difference_as_percent_of_the_gap": 0.2}, "(0/−2)": {"VASP_eV": 4.99, "dft_eV": 4.96, "difference_as_percent_of_the_gap": -0.4}}, "formation_energy_from_the_elements_in_mid_gap": {"VASP_eV": 3.78, "dft_eV": 3.6, "difference_as_percent": -4.7}, "search_by_charge": {"+4": "It found no state more than 0.05 eV lower.", "+2": "It found no state more than 0.05 eV lower.", "0": "It found no state more than 0.05 eV lower.", "−2": "It found no state more than 0.05 eV lower.", "−3": "It found no state more than 0.05 eV lower.", "−4": "It found no state more than 0.05 eV lower."}}, "g0w0": {"method": "Our DFT code ran G₀W₀ from r²SCAN, without spin–orbit coupling, on the host's own cell, with a k-mesh of 8×8×4, and on the defect's closed shells, with the supercell's 66 sites and one k-point. A closed shell's quasiparticle gives the level with the atoms held, and our own code corrects that for the cell's size, taking its charge as a point. VASP's energy of the relaxation that follows is added where an electron leaves, and subtracted where one arrives. A level that takes several electrons at once is the mean of its steps. These levels weren't converged in the cell's size or checked against measurements, and a d or f level can depend strongly on the functional from which G₀W₀ starts.", "host's_gap_eV": 7.62, "levels": {"(+4/+2)": {"r²SCAN's_level_as_percent_of_HSE06's_gap": 54, "G₀W₀'s_level_above_its_valence_band_eV": 4.07, "as_percent_of_its_gap": 53, "steps": [{"from_charge": 4, "to_charge": 3, "G₀W₀'s_level_with_the_atoms_held_eV": 5.63, "r²SCAN's_relaxation_energy_eV": 0.68, "change_in_a_larger_supercell_eV": -0.1}, {"from_charge": 2, "to_charge": 3, "G₀W₀'s_level_with_the_atoms_held_eV": 1.53, "r²SCAN's_relaxation_energy_eV": 1.92, "doubt": "Relaxed from its copy nearest the initial structure, the final state lies 0.14 eV lower in this supercell, so the relaxation energy is unsure by at least that difference.", "change_in_a_larger_supercell_eV": -0.16}]}, "(+2/0)": {"r²SCAN's_level_as_percent_of_HSE06's_gap": 72, "G₀W₀'s_level_above_its_valence_band_eV": 5.37, "as_percent_of_its_gap": 70, "steps": [{"from_charge": 2, "to_charge": 1, "G₀W₀'s_level_with_the_atoms_held_eV": 6.89, "r²SCAN's_relaxation_energy_eV": 1.36, "change_in_a_larger_supercell_eV": -0.01}, {"from_charge": 0, "to_charge": 1, "G₀W₀'s_level_with_the_atoms_held_eV": 4.13, "r²SCAN's_relaxation_energy_eV": 1.08, "change_in_a_larger_supercell_eV": 0.02}]}, "(0/−2)": {"r²SCAN's_level_as_percent_of_HSE06's_gap": 75, "G₀W₀'s_level_above_its_valence_band_eV": 5.63, "as_percent_of_its_gap": 74, "steps": [{"from_charge": 0, "to_charge": -1, "G₀W₀'s_level_with_the_atoms_held_eV": 7.5, "r²SCAN's_relaxation_energy_eV": 1.61, "change_in_a_larger_supercell_eV": 0.13}, {"from_charge": -2, "to_charge": -1, "G₀W₀'s_level_with_the_atoms_held_eV": 4.24, "r²SCAN's_relaxation_energy_eV": 0.98, "change_in_a_larger_supercell_eV": 0.04}]}}}}, "HSE06": {"method": {"name": "HSE06 supercell at one k-point, with the atoms relaxed from where r²SCAN left them after a search in PBEsol, and corrected for its size, with r²SCAN's changes of energy in a larger supercell of 132 atoms", "program": "Our DFT code, after the semilocal runs in VASP 6.6.1, with our own scripts for the search, the relaxations and the size correction", "known_error": "As it's run here, against 9 measured levels of interstitials (all in Si or Ge), this method was 0.13 eV off on average, or 12% of the gap (28% at worst), where guessing mid-gap is 26% off. Any that it didn't find in the gap (2) count as at its edge. That missed our pass mark, since it lacked over a fifth of the levels. It gave no value for 1 more. The tests of the method as it's run here weren't blind: the calculation, and our rules for which values count, were refined after results on those cases had been seen, though nothing was fitted to them."}, "values": {"host_band_gap_eV": 6.64, "stable_charges": null, "transition_levels": [{"charges": "+4/+2", "above_valence_band_eV": 3.64, "below_conduction_band_eV": 3.0}, {"charges": "+2/0", "above_valence_band_eV": 4.88}, {"charges": "0/-2", "above_valence_band_eV": 5.03, "below_conduction_band_eV": 1.61}, {"charges": "-2/-3", "above_valence_band_eV": null, "below_conduction_band_eV": null}, {"charges": "-3/-4", "above_valence_band_eV": null, "below_conduction_band_eV": null}]}}, "DD-RSH-CAM": {"method": {"name": "DD-RSH-CAM supercell at one k-point, with the atoms relaxed from where r²SCAN left them after a search in PBEsol, and corrected for its size, with r²SCAN's changes of energy in a larger supercell of 132 atoms", "program": "Our DFT code, after the semilocal runs in VASP 6.6.1, with our own scripts for the search, the relaxations and the size correction", "known_error": "As it's run here, against 9 measured levels of interstitials (all in Si or Ge), this method was 0.23 eV off on average, or 20% of the gap (54% at worst), and mostly too high, where guessing mid-gap is 26% off. Any that it didn't find in the gap (2) count as at its edge. That missed our pass mark, since it lacked over a fifth of the levels. It gave no value for 1 more. The tests of the method as it's run here weren't blind: the calculation, and our rules for which values count, were refined after results on those cases had been seen, though nothing was fitted to them."}, "values": {"host_band_gap_eV": 8.52, "stable_charges": null, "transition_levels": [{"charges": "+4/+2", "above_valence_band_eV": 5.02, "below_conduction_band_eV": 3.51}, {"charges": "+2/-2", "above_valence_band_eV": 6.21, "below_conduction_band_eV": 2.31}, {"charges": "-2/-3", "above_valence_band_eV": null, "below_conduction_band_eV": null}, {"charges": "-3/-4", "above_valence_band_eV": null, "below_conduction_band_eV": null}]}}}, "formation_energy_from_the_elements_in_mid_gap": {"about": "The guest comes from its element at 0 K, and any atom that it replaces returns to its own, so no compound limits their chemical potentials. The Fermi level is in the middle of HSE06's gap, and each method has its own lowest charge there. The elements have r²SCAN's structures and magnetic orders in each method, but for weak moments and moves worth under 0.05 eV, and any change that r²SCAN found in a larger supercell is added in each. Unless it's noted otherwise, the r²SCAN and rev-vdW-DF2 values are VASP's, shifted by our DFT code's difference from it on single points in r²SCAN. The HSE06 value comes from the same code and supercells as its levels, with no dispersion forces. The rev-vdW-DF2 value comes from single points in VASP on r²SCAN's structures and spins, at each charge within 0.5 eV of the lowest in r²SCAN. HSE06's and rev-vdW-DF2's formation energies haven't been checked against measurements.", "r²SCAN": {"program": "VASP, shifted towards our DFT code", "charge": 4, "energy_eV": 3.6}, "HSE06": {"no_value": "It isn't settled in this method."}, "rev-vdW-DF2": {"program": "VASP, shifted towards our DFT code", "charge": 4, "energy_eV": 4.15}, "agreement": {"on_the_sign": "they agree", "spread_eV": 0.55, "spread_as_percent_of_the_mean_size": 14}}, "explaining_quantities": {"about": "These are for the first supercell, and the charges that came out stable, except those whose energy is only an estimate. Each functional relaxes from the last one's structure, and stops once it's predicted to gain under 8 meV more (16 in r²SCAN, after its first step), so distances may be a few hundredths of an Å off its own minimum, or still the last one's. One k-point can split bonds that should be equal, by as much as 6% for a soft centre in a narrow gap, and so a splitting of that size doesn't show a real distortion. A guest's move off its site may be false too. Orbitals are Kohn–Sham ones at the supercell's one k-point, which misses the band edges, and count from that functional's own valence-band top with no correction for the cell's charge, so they aren't transition levels. The nearest atoms needn't all be bonded.", "host_band_edges_on_r²SCAN's_structure_with_the_mean_potentials_aligned": {"r²SCAN": {"valence_band_top_eV": 0.0, "conduction_band_bottom_eV": 5.5}, "HSE06": {"valence_band_top_eV": -0.74, "conduction_band_bottom_eV": 5.89}}, "host_static_permittivity_in_r²SCAN_principal_values": [11.8, 12.6, 12.6], "r²SCAN": {"moments_and_shares": "within VASP's atomic spheres", "by_charge": {"+4": {"nearest_atoms_Å": {"O": [1.63, 1.64, 1.65, 1.66]}, "largest_move_of_a_host_atom_Å": 2.48, "the_cell's_moment_μB": 0, "highest_filled_orbital": {"eV": -0.03, "percent_on_the_guest": 0}, "lowest_empty_orbital": {"eV": 4.57, "percent_on_the_guest": 0}}, "+2": {"nearest_atoms_Å": {"O": [1.72, 1.73], "Y": [2.64]}, "largest_move_of_a_host_atom_Å": 0.67, "the_cell's_moment_μB": 0, "highest_filled_orbital": {"eV": 1.94, "percent_on_the_guest": 30}, "lowest_empty_orbital": {"eV": 5.37, "percent_on_the_guest": 9}}, "0": {"nearest_atoms_Å": {"Y": [2.49, 2.5]}, "largest_move_of_a_host_atom_Å": 0.34, "the_cell's_moment_μB": 0, "highest_filled_orbital": {"eV": 3.71, "percent_on_the_guest": 25}, "lowest_empty_orbital": {"eV": 5.49, "percent_on_the_guest": 6}}, "-2": {"nearest_atoms_Å": {"Y": [2.54, 2.56, 2.57]}, "largest_move_of_a_host_atom_Å": 1.55, "the_cell's_moment_μB": 0, "highest_filled_orbital": {"eV": 3.23, "percent_on_the_guest": 30}, "lowest_empty_orbital": {"eV": 5.35, "percent_on_the_guest": 3}}, "-3": {"is_settled": false, "nearest_atoms_Å": {"Y": [2.57, 2.58, 2.59]}, "largest_move_of_a_host_atom_Å": 1.57, "the_cell's_moment_μB": 1, "moment_on_the_guest_μB": -0.01, "highest_filled_orbital": {"eV": 4.4, "percent_on_the_guest": 1}, "lowest_empty_orbital": {"eV": 5.23, "percent_on_the_guest": 1}}, "-4": {"is_settled": false, "nearest_atoms_Å": {"Y": [2.58, 2.59, 2.59]}, "largest_move_of_a_host_atom_Å": 1.57, "the_cell's_moment_μB": 0, "highest_filled_orbital": {"eV": 4.46, "percent_on_the_guest": 1}, "lowest_empty_orbital": {"eV": 5.5, "percent_on_the_guest": 6}}}}, "HSE06": {"moments_and_shares": "Hirshfeld's and Voronoi's, in our DFT code", "by_charge": {"+4": {"is_settled": false, "nearest_atoms_Å": {"O": [1.63, 1.64, 1.65, 1.66]}, "largest_move_of_a_host_atom_Å": 2.47, "the_cell's_moment_μB": 0, "highest_filled_orbital": {"eV": -0.05, "percent_on_the_guest": 0}, "lowest_empty_orbital": {"eV": 5.78, "percent_on_the_guest": 0}}, "+2": {"is_settled": false, "nearest_atoms_Å": {"O": [1.71, 1.72, 1.72], "Y": [2.63]}, "largest_move_of_a_host_atom_Å": 0.67, "the_cell's_moment_μB": 0, "highest_filled_orbital": {"eV": 2.32, "percent_on_the_guest": 40}, "lowest_empty_orbital": {"eV": 6.55}}, "0": {"is_settled": false, "nearest_atoms_Å": {"Y": [2.51, 2.51]}, "largest_move_of_a_host_atom_Å": 0.36, "the_cell's_moment_μB": 0, "highest_filled_orbital": {"eV": 4.23, "percent_on_the_guest": 37}, "lowest_empty_orbital": {"eV": 6.63, "percent_on_the_guest": 12}}, "-2": {"is_settled": false, "nearest_atoms_Å": {"Y": [2.54, 2.56, 2.57]}, "largest_move_of_a_host_atom_Å": 1.54, "the_cell's_moment_μB": 0, "highest_filled_orbital": {"eV": 3.7, "percent_on_the_guest": 46}, "lowest_empty_orbital": {"eV": 6.44, "percent_on_the_guest": 8}}, "-3": {"is_settled": false, "nearest_atoms_Å": {"Y": [2.57, 2.58, 2.59]}, "largest_move_of_a_host_atom_Å": 1.55, "the_cell's_moment_μB": 1, "moment_on_the_guest_μB": 0.0, "highest_filled_orbital": {"eV": 4.97, "percent_on_the_guest": 3}, "lowest_empty_orbital": {"eV": 6.32, "percent_on_the_guest": 5}}, "-4": {"is_settled": false, "nearest_atoms_Å": {"Y": [2.57, 2.59, 2.59]}, "largest_move_of_a_host_atom_Å": 1.56, "the_cell's_moment_μB": 0, "highest_filled_orbital": {"eV": 4.98, "percent_on_the_guest": 3}, "lowest_empty_orbital": {"eV": 6.59, "percent_on_the_guest": 16}}}}, "DD-RSH-CAM": {"moments_and_shares": "Hirshfeld's and Voronoi's, in our DFT code", "by_charge": {"+4": {"is_settled": false, "nearest_atoms_Å": {"O": [1.62, 1.62, 1.63, 1.64]}, "largest_move_of_a_host_atom_Å": 2.46, "the_cell's_moment_μB": 0, "highest_filled_orbital": {"eV": -0.08, "percent_on_the_guest": 0}, "lowest_empty_orbital": {"eV": 7.71, "percent_on_the_guest": 0}}, "+2": {"is_settled": false, "nearest_atoms_Å": {"O": [1.68, 1.69, 1.69], "Y": [2.64]}, "largest_move_of_a_host_atom_Å": 0.69, "the_cell's_moment_μB": 0, "highest_filled_orbital": {"eV": 2.88, "percent_on_the_guest": 43}, "lowest_empty_orbital": {"eV": 8.52, "percent_on_the_guest": 6}}, "-2": {"is_settled": false, "nearest_atoms_Å": {"Y": [2.56, 2.57, 2.59]}, "largest_move_of_a_host_atom_Å": 1.51, "the_cell's_moment_μB": 0, "highest_filled_orbital": {"eV": 4.36, "percent_on_the_guest": 47}, "lowest_empty_orbital": {"eV": 8.31, "percent_on_the_guest": 7}}, "-3": {"is_settled": false, "nearest_atoms_Å": {"Y": [2.58, 2.58, 2.59]}, "largest_move_of_a_host_atom_Å": 1.53, "the_cell's_moment_μB": 1, "moment_on_the_guest_μB": 0.0, "highest_filled_orbital": {"eV": 5.6, "percent_on_the_guest": 4}, "lowest_empty_orbital": {"eV": 8.14, "percent_on_the_guest": 6}}, "-4": {"is_settled": false, "nearest_atoms_Å": {"Y": [2.59, 2.61, 2.61]}, "largest_move_of_a_host_atom_Å": 1.53, "the_cell's_moment_μB": 0, "highest_filled_orbital": {"eV": 5.74, "percent_on_the_guest": 3}, "lowest_empty_orbital": {"eV": 8.46, "percent_on_the_guest": 8}}}}}, "structure": {"host": {"relaxed_in": "r²SCAN", "relaxed_by": "our DFT code", "cell": {"a": 3.796, "c": 18.899}, "sites": [["Y", "6c", 0, 0, 0.2415], ["O", "6c", 0, 0, 0.1213], ["F", "6c", 0, 0, 0.3695]], "starting_structure": "a measured one from the Crystallography Open Database"}, "defect_in_r²SCAN": {"supercell_vectors_Å": [[7.592, -6.575, 0.0], [-7.592, -2.192, 6.3], [-1.898, -7.671, -6.3]], "the_16_nearest_atoms_from_the_guest_by_charge_Å": {"+4": [["O", -0.03, -1.61, 0.28], ["O", 1.36, 0.85, 0.34], ["O", -1.42, 0.77, 0.35], ["O", -0.08, 0.09, -1.65], ["Y", -0.11, -2.17, -2.1], ["Y", 1.85, 1.2, -2.1], ["Y", -2.06, 1.18, -2.08], ["F", 2.02, -1.23, 2.13], ["Y", -1.77, 1.01, 2.5], ["F", -0.21, 2.5, 2.08], ["F", -2.26, -1.11, 2.16], ["F", -0.03, 0.09, 3.33], ["F", 1.8, -1.06, -3.03], ["Y", 1.76, -3.13, 0.88], ["Y", 3.57, 0.02, 0.98], ["F", -2.04, -1.07, -3.01]], "+2": [["O", -0.01, 1.37, 1.05], ["O", -1.46, 0.47, -0.81], ["O", 1.44, 0.5, -0.83], ["Y", -0.04, 1.96, -1.77], ["F", -0.01, -0.93, -2.49], ["Y", 2.03, 0.34, 1.83], ["Y", -2.06, 0.32, 1.8], ["F", -0.04, -0.7, 2.75], ["O", 2.05, -1.74, 1.01], ["O", -2.05, -1.77, 1.0], ["Y", 1.84, -1.89, -1.31], ["Y", -1.89, -1.9, -1.31], ["O", -0.01, -3.0, -0.73], ["Y", -0.02, -2.77, 1.5], ["O", -0.05, 3.79, -0.75], ["Y", -0.03, 3.69, 1.54]], "0": [["O", -0.33, -1.58, -0.75], ["O", 1.55, -0.49, 0.72], ["Y", -0.47, -1.79, 1.67], ["Y", 1.79, -0.47, -1.67], ["O", -2.43, -0.65, 0.84], ["O", 1.79, 1.81, -0.91], ["F", -0.29, 0.48, 2.71], ["F", -0.35, 0.5, -2.71], ["Y", 1.67, 1.78, 1.44], ["Y", -2.36, -0.55, -1.5], ["O", -0.27, 2.77, 0.91], ["O", -2.29, 1.61, -0.91], ["Y", -2.13, 1.52, 1.37], ["Y", -0.26, 2.6, -1.41], ["F", 1.56, -2.68, 2.41], ["F", 1.56, -2.68, -2.46]], "-2": [["O", 1.36, -0.69, 0.91], ["Y", 0.12, -2.53, 0.22], ["Y", -2.24, 1.22, 0.26], ["Y", 2.15, 1.38, 0.25], ["Y", 0.05, 0.0, 2.78], ["F", -2.6, -0.71, -1.15], ["F", 0.68, 2.66, -1.12], ["F", 1.91, -2.0, -1.23], ["F", -1.86, 1.5, -2.07], ["F", 2.3, 0.83, -2.02], ["F", -0.37, -2.35, -2.12], ["O", -0.02, -2.26, 2.48], ["O", -2.0, 1.16, 2.49], ["O", 1.97, 1.26, 2.53], ["O", 0.01, 0.01, -3.78], ["O", -1.93, -3.32, 0.65]], "-3, not settled": [["O", 1.39, -0.63, 0.91], ["Y", -2.21, 1.29, 0.26], ["Y", 0.16, -2.56, 0.3], ["Y", 2.14, 1.44, 0.24], ["Y", 0.07, 0.1, 2.77], ["F", -2.61, -0.59, -1.16], ["F", 1.92, -1.97, -1.23], ["F", 0.7, 2.7, -1.14], ["F", -0.38, -2.3, -2.09], ["F", -1.82, 1.57, -2.09], ["F", 2.39, 0.85, -1.97], ["O", 0.02, -2.13, 2.55], ["O", -1.98, 1.24, 2.5], ["O", 2.0, 1.33, 2.53], ["O", 0.04, 0.08, -3.77], ["O", -1.96, -3.2, 0.61]], "-4, not settled": [["O", 1.4, -0.6, 0.91], ["Y", -2.2, 1.32, 0.26], ["Y", 0.18, -2.56, 0.34], ["Y", 2.12, 1.46, 0.24], ["Y", 0.07, 0.14, 2.77], ["F", -2.61, -0.53, -1.17], ["F", 1.92, -1.96, -1.23], ["F", 0.72, 2.71, -1.16], ["F", -0.38, -2.27, -2.1], ["F", -1.79, 1.6, -2.1], ["F", 2.47, 0.81, -1.92], ["O", 0.03, -2.04, 2.61], ["O", -1.98, 1.27, 2.52], ["O", 2.0, 1.36, 2.54], ["O", -1.97, -3.14, 0.57], ["O", 0.06, 0.12, -3.77]]}}}, "notes": {"on all the methods": ["Charges from +4 to −4 were calculated, in a supercell of 66 atoms whose images lie 10.0 Å apart. There, at one mean-value k-point, away from Γ, VASP relaxed 153 defect structures with PBEsol, and then, with r²SCAN, the best at each charge that the defect held. A relaxation stops, often at its first step in the second functional, once it is predicted to gain under 4 meV more in the first or 8 meV in the second (16 after its first step), and that gain is counted. One that runs out of steps may have up to 50 meV left. The size correction (after Kumagai and Oba) uses a static permittivity of 11.8 to 12.6 by axis. Of the structures in PBEsol, 96 began from random places, at charges of +4, +3, +2, +1, 0, −1, −2 and −3. Where PBEsol left other forms near the best there, the lowest few were relaxed in r²SCAN too. Last, 16 in PBEsol began from the best structure of a nearby charge, which led to a lower state at a charge of +3 and −4. That stage, with its finds carried to nearby charges, lowered the first supercell's own state by 1.27 eV at +4, 0.52 eV at +3 and 0.68 eV at −4. Since the first supercell's size can decide between close structures, one more of them, at a charge of −3, was relaxed in r²SCAN in a larger one too. No clearly lower state came of that.", "Only its likeliest places and some random ones were calculated, so a lower one may have been missed.", "A guest that takes a host atom's site, and leaves that atom between the others, can count as this defect too, but the search often misses such forms. The values aren't compared with those of the two as separate defects, which may cost less.", "At a charge of +4 it has pushed one Y so far that it may have taken that atom's site, and left that atom as the interstitial. The two may then cost less apart.", "Only the nearest neighbours are listed, so longer bonds may be left out.", "Every value leaves out spin–orbit coupling, which in r²SCAN hardly changes the host's gap.", "The host was relaxed with its symmetry kept. On a coarser k-mesh that both codes took, VASP's gap with the supercell's PAW files differs from our DFT code's in HSE06 by −0.002 eV (+0.0%), and in DD-RSH-CAM by +0.013 eV (+0.2%).", "DD-RSH-CAM's share of exact exchange comes from the electronic permittivity in r²SCAN, and wasn't made self-consistent. Fitted to the screening in the random-phase approximation on r²SCAN's bands, its inverse range is 1.47 Å⁻¹.", "The search can still miss a lower structure. In 91 settled defects of a random sample, twelve further random starting structures at each charge that they held lowered the least energy at some Fermi level by over 0.1 eV in 11, in r²SCAN's first supercell. The median of those falls was 0.4 eV (17% of the gap), and the largest 1.9 eV. Counting unstable charges too, 27 of 424 states fell by over 0.1 eV. This record's values include no such further random structures.", "To scale any error here, 0.1 eV is 1.5% of this crystal's gap in HSE06. The tests and other runs of ours that the methods' notes cite mostly used earlier builds of the programs."], "on r²SCAN": ["Aligned by the mean electrostatic potential, HSE06's valence-band top lies 0.74 eV below r²SCAN's, and its conduction-band bottom 0.39 eV above r²SCAN's, whose gap is 5.50 eV with the supercell's settings. Unless it is said below, a deep level stays put while those edges move, so its depth changes by that edge's shift.", "With r²SCAN, VASP also relaxed the states that are stable or nearly so in a larger supercell, of 132 atoms whose images lie 12.8 Å apart, and corrected them likewise. That changed their energies by +0.17 eV at +4, +0.08 eV at +3, 0.00 eV at +3 with the electron trapped, −0.09 eV at +2, −0.10 eV at +1, −0.08 eV at 0, +0.05 eV at −1, +0.09 eV at −2, +0.14 eV at −3 and +0.23 eV at −4. The results include those changes, while the structures and the relaxation that follows a capture are the first cell's. Any other charge takes the change of the nearest one that was repeated without a trapped carrier. Counting from the valence-band top, the first cell alone gave (+4/+2) at 3.72 eV; (+2/0) at 4.77 eV; (0/−2) at 4.90 eV; (−2/−3) at 6.39 eV; (−3/−4) at 6.52 eV. Not all of that is settled. A still larger cell might move (+4/+2) and the formation energy by up to as much again, either way.", "The level (+4/+2) takes more than one electron at once (negative U), and there the charge +3 lies 0.13 eV higher with its electron self-trapped (and its self-interaction taken out). The level (+2/0) takes more than one electron at once, but there the charge +1 lies 0.00 eV higher, so near that a negative U isn't shown. The level (0/−2) takes more than one electron at once (negative U), and there the charge −1 lies 0.24 eV higher.", "At a charge of +2, it has 3 O at 1.73 Å. At a charge of +4, it has 4 O at 1.64 Å, and one Y atom has moved 2.5 Å away from it.", "The following capture's numbers are only for information, and aren't settled, since one of its two states is never stable. At a charge of +3 the defect can capture a hole from the valence-band top, which frees 3.72 eV. The atoms then move, by 2.3 amu^½ Å in mass-weighted distance, and give 1.17 eV to phonons, so the emission peaks at 2.55 eV. Of that relaxation, 0.62 eV is the correction for the cell's size, mostly for the ions' polarisation beyond it. The motion and its forces are only those within the cell. By the forces that set off that motion, the phonons' mean energy is 59 meV, and so the Huang–Rhys factor is 20. That makes the band 0.62 eV wide at half its height in the cold, and 0.69 eV at 300 K. The two states' parabolas cross 1.4 eV up, which is the classical barrier to capture without light. Any error in HSE06's gap passes into these energies. This capture is at the level (+4/+3), 3.72 eV above the valence-band top and 2.92 eV below the conduction-band bottom. That isn't among the levels above, since the state at a charge of +3 misses being stable by 0.13 eV where it comes nearest. In that state the electron traps itself. 56% of its orbital is on one Y, with 30% in all on four more Y nearby. The first Y's 6 bonds to F, of 2.14 to 2.38 Å, change by between −0.01 and +0.08 Å, and its 2 bonds to O, of 2.19 to 2.30 Å, lengthen by 0.06 Å.", "At a charge of −3, but for the move of the conduction-band bottom to HSE06's, electrons are bound hardly more deeply than in the perfect crystal, if at all, and may lie on the host. So that charge isn't counted. Whether a charge more negative than −2 is stable isn't known, since that turns on an energy that this method can't give.", "These numbers aren't settled, and are only for information. With the Fermi level at the valence-band top, the formation energy came out at 23.48 eV at a charge of −3 and 30.09 eV at −4. Counted from the valence-band top, the runs put the level (−2/−3) at 6.45 eV and the level (−3/−4) at 6.61 eV.", "With the Fermi level at the valence-band top, the formation energy is −5.95 eV at a charge of +3. By these runs that charge is never stable.", "With the Fermi level less than 2.42 eV above the valence-band top its energy is below zero, so it would form until it had pushed the Fermi level back.", "The size correction reaches 2.8 eV in the first supercell, so the energy at a charge of +4 is less sure. HSE06 often makes so wide a gap too narrow, by a few tenths of an eV or, in the widest, by over 2 eV, so levels may lie further from one edge or both than is given, and one just inside the true gap may be missed. The edges' error also passes into the formation energies of charged states, and of those with a shallow or localised carrier.", "The chemical potentials rest on energies at 0 K in r²SCAN, by our DFT code, of the elements, the host and any competing phases, each relaxed within its symmetry and searched for lower magnetic states in small cells. Those phases were picked from lists of known and predicted crystals by earlier calculations and learned potentials' estimates, so one may have been missed. Unmeasured cells that seem to be only the host with a little of the guest weren't counted.", "Between the charges −2 and −3 this Si's Bader charge changes by only 0.02 e, so the carriers that make that difference probably lie mostly on the host's atoms.", "Between the charges −3 and −4 this Si's Bader charge changes by only 0.03 e, so the carriers that make that difference probably lie mostly on the host's atoms."], "on HSE06": ["Our DFT code then relaxed the perfect cell and ten of the defect's structures in HSE06, on the same lattice. The perfect cell's atoms moved by up to 0.01 Å, which gained 0.02 eV, and the defect's structures were given the same moves beforehand. The valence-band top and the gap of 6.64 eV are HSE06's by our DFT code for the crystal's own cell, whose atoms were relaxed likewise, but on a k-mesh and with its symmetry kept. That hardly changed the gap.", "The study in r²SCAN has these doubts. At a charge of −3, but for the move of the conduction-band bottom to HSE06's, electrons are bound hardly more deeply than in the perfect crystal, if at all, and may lie on the host. So that charge isn't counted. Whether a charge more negative than −2 is stable isn't known, since that turns on an energy that this method can't give. The hybrid started only from its structures, so a level beside a charge of −3 isn't settled here either.", "At each structure's end our DFT code searched for a lower electronic state, with the net spin free. The atoms were held in that search, so it can miss a state that is lower only once they have moved. For the states that count it found none more than 0.03 eV lower.", "With r²SCAN, VASP also relaxed the states that are stable or nearly so in a larger supercell, of 132 atoms whose images lie 12.8 Å apart, and corrected them likewise. That changed their energies by +0.17 eV at +4, 0.00 eV at +3, −0.09 eV at +2, −0.10 eV at +1, −0.08 eV at 0, +0.05 eV at −1, +0.09 eV at −2, +0.14 eV at −3 and +0.23 eV at −4. HSE06 wasn't run in that cell, and its energies at those charges are given the same changes. A still larger cell might move a level by up to as much again, either way. Any other charge takes the change of the nearest one that was repeated without a trapped carrier. Where its own electron is spread and not trapped, that state takes the change of the one without it.", "As the Fermi level rises through the gap, the defect's charge seems to go from +4 to +2, then 0, then −2, then −3, then −4. (+4/+2) lies 3.64 eV above the valence-band top and 3.00 eV below the conduction-band bottom. It takes more than one electron at once (negative U), and there the charge +1 lies 0.12 eV higher. (0/−2) lies 5.03 eV above the valence-band top and 1.61 eV below the conduction-band bottom. It takes more than one electron at once (negative U), and there the charge −1 lies 0.27 eV higher. (−2/−3) isn't settled, and came out 6.50 eV above the valence-band top and 0.14 eV below the conduction-band bottom. (−3/−4) isn't settled, and came out 6.63 eV above the valence-band top and 0.01 eV below the conduction-band bottom.", "Counting from the valence-band top, the study from r²SCAN's energies, in the same gap, has (+4/+2) at 3.59 eV; (+2/0) at 4.78 eV; (0/−2) at 4.99 eV; (−2/−3) at 6.45 eV; (−3/−4) at 6.61 eV. Not all of that study's levels are settled.", "At a charge of +2, it has 3 O at 1.72 Å. At a charge of +4, it has 4 O at 1.64 Å, and one Y atom has moved 2.5 Å away from it.", "The defect's own relaxation in HSE06 gained 0.02 eV at +4, 0.02 eV at +3, 0.03 eV at +2, 0.02 eV at +1, 0.02 eV at 0, 0.01 eV at −1, 0.01 eV at −2, 0.02 eV at −3 and 0.03 eV at −4.", "The following capture's numbers are only for information, and aren't settled, since one of its two states isn't counted as stable. At a charge of −2 the defect can capture a hole from the valence-band top, which frees 4.75 eV. The atoms then move, by 2.0 amu^½ Å in mass-weighted distance, and give 0.97 eV to phonons, so the emission peaks at 3.78 eV. Of that relaxation, 0.46 eV is the correction for the cell's size, mostly for the ions' polarisation beyond it. The motion and its forces are only those within the cell. By the forces that set off that motion, the phonons' mean energy is 56 meV, and so the Huang–Rhys factor is 18. That makes the band 0.55 eV wide at half its height in the cold, and 0.62 eV at 300 K. The two states' parabolas cross 3.7 eV up, which is the classical barrier to capture without light. Any error in HSE06's gap passes into these energies. This capture is at the level (−1/−2), 4.75 eV above the valence-band top and 1.89 eV below the conduction-band bottom. That isn't among the levels above, since the state at a charge of −1 misses being stable by 0.27 eV where it comes nearest. In that state, with one unpaired electron and 45% of the atoms' spin on one Si, it has 1 O at 1.70 Å, and one O atom has moved 1.5 Å away from it.", "That near the conduction-band bottom, and at so high a charge, (−2/−3) and (−3/−4) may not lie in the gap at all, given the error of the correction for the cell's size.", "HSE06 often makes so wide a gap too narrow, by a few tenths of an eV or, in the widest, by over 2 eV, so levels may lie further from one edge or both than is given, and one just inside the true gap may be missed."], "on DD-RSH-CAM": ["Our DFT code then relaxed the perfect cell and ten of the defect's structures in DD-RSH-CAM, on the same lattice. The perfect cell's atoms moved by up to 0.01 Å, which gained 0.02 eV, and the defect's structures were given the same moves beforehand. The valence-band top and the gap of 8.52 eV are DD-RSH-CAM's by our DFT code for the crystal's own cell, whose atoms were relaxed likewise, but on a k-mesh and with its symmetry kept. That hardly changed the gap. DD-RSH-CAM's share of exact exchange falls from 100% at short range to 31% at long range, which is the inverse of the crystal's electronic permittivity, and is half way between at 0.3 Å.", "The study in r²SCAN has these doubts. At a charge of −3, but for the move of the conduction-band bottom to HSE06's, electrons are bound hardly more deeply than in the perfect crystal, if at all, and may lie on the host. So that charge isn't counted. Whether a charge more negative than −2 is stable isn't known, since that turns on an energy that this method can't give. The hybrid started only from its structures, so a level beside a charge of −3 isn't settled here either.", "At each structure's end our DFT code searched for a lower electronic state, with the net spin free. The atoms were held in that search, so it can miss a state that is lower only once they have moved. For the states that count it found none more than 0.03 eV lower.", "With r²SCAN, VASP also relaxed the states that are stable or nearly so in a larger supercell, of 132 atoms whose images lie 12.8 Å apart, and corrected them likewise. That changed their energies by +0.17 eV at +4, 0.00 eV at +3, −0.09 eV at +2, −0.10 eV at +1, −0.08 eV at 0, +0.05 eV at −1, +0.09 eV at −2, +0.14 eV at −3 and +0.23 eV at −4. DD-RSH-CAM wasn't run in that cell, and its energies at those charges are given the same changes. A still larger cell might move a level by up to as much again, either way. Any other charge takes the change of the nearest one that was repeated without a trapped carrier. Where its own electron is spread and not trapped, that state takes the change of the one without it.", "As the Fermi level rises through the gap, the defect's charge seems to go from +4 to +2, then −2, then −3, then −4. (+4/+2) lies 5.02 eV above the valence-band top and 3.51 eV below the conduction-band bottom. It takes more than one electron at once (negative U), and there the charge +3 lies 0.55 eV higher. (+2/−2) lies 6.21 eV above the valence-band top and 2.31 eV below the conduction-band bottom. It takes more than one electron at once (negative U), and there the charge +1 lies 0.25 eV higher, 0 lies 0.10 eV higher and −1 lies 0.18 eV higher. (−2/−3) isn't settled, and came out 7.74 eV above the valence-band top and 0.78 eV below the conduction-band bottom. (−3/−4) isn't settled, and came out 7.98 eV above the valence-band top and 0.54 eV below the conduction-band bottom.", "Counting from the valence-band top, the study from r²SCAN's energies, in HSE06's gap of 6.6 eV, has (+4/+2) at 3.59 eV; (+2/0) at 4.78 eV; (0/−2) at 4.99 eV; (−2/−3) at 6.45 eV; (−3/−4) at 6.61 eV. That puts (+4/+2) 3.05 eV, (+2/0) 1.86 eV, (0/−2) 1.65 eV, (−2/−3) 0.19 eV and (−3/−4) 0.03 eV below HSE06's conduction-band bottom. Not all of that study's levels are settled.", "At a charge of +2, it has 3 O at 1.69 Å. At a charge of +4, it has 4 O at 1.63 Å, and one Y atom has moved 2.5 Å away from it.", "The defect's own relaxation in DD-RSH-CAM gained 0.10 eV at +4, 0.08 eV at +3, 0.10 eV at +2, 0.07 eV at +1, 0.06 eV at 0, 0.05 eV at −1, 0.05 eV at −2, 0.06 eV at −3 and 0.08 eV at −4.", "The following capture's numbers are only for information, and aren't settled, since one of its two states isn't counted as stable. At a charge of −2 the defect can capture a hole from the valence-band top, which frees 6.03 eV. The atoms then move, by 2.0 amu^½ Å in mass-weighted distance, and give 1.00 eV to phonons, so the emission peaks at 5.03 eV. Of that relaxation, 0.48 eV is the correction for the cell's size, mostly for the ions' polarisation beyond it. The motion and its forces are only those within the cell. By the forces that set off that motion, the phonons' mean energy is 57 meV, and so the Huang–Rhys factor is 18. That makes the band 0.56 eV wide at half its height in the cold, and 0.63 eV at 300 K. The two states' parabolas cross 6.3 eV up, which is the classical barrier to capture without light. Any error in DD-RSH-CAM's gap passes into these energies. This capture is at the level (−1/−2), 6.03 eV above the valence-band top and 2.49 eV below the conduction-band bottom. That isn't among the levels above, since the state at a charge of −1 misses being stable by 0.18 eV where it comes nearest. In that state, with one unpaired electron and 46% of the atoms' spin on one Si, it has 1 O at 1.68 Å, and one O atom has moved 1.5 Å away from it.", "In our tests on oxides of Zn, Cd or main-group metals, DD-RSH-CAM's gap was usually wider than the measured one, in nine of them by 0.7 eV on average. So this gap may be too wide, and levels may lie nearer one edge or both than is given."]}, "run_times": ["HSE06 single point, with a search for lower states, in our DFT code, 2 runs (66 to 67 atoms): 251 to 546 s each on 8 vCPUs (AMD EPYC).", "HSE06 relaxation, with a search for lower states, in our DFT code, 11 runs (66 to 67 atoms): 174 to 2,726 s each on 8 vCPUs (AMD EPYC, Intel Xeon).", "HSE06 band edges of the host in our DFT code (6 atoms): 12 s on 16 vCPUs (AMD EPYC).", "HSE06 relaxation of the host's own cell in our DFT code (6 atoms): 43 s on 8 vCPUs (AMD EPYC).", "HSE06 band edges of the host in our DFT code (6 atoms): 22 s on 8 vCPUs (AMD EPYC).", "DD-RSH-CAM single point, with a search for lower states, in our DFT code, 2 runs (66 to 67 atoms): 415 to 850 s each on 8 vCPUs (AMD EPYC).", "DD-RSH-CAM relaxation, with a search for lower states, in our DFT code, 11 runs (66 to 67 atoms): 368 to 5,045 s each on 8 vCPUs (AMD EPYC, Intel Xeon).", "DD-RSH-CAM band edges of the host in our DFT code (6 atoms): 27 s on 16 vCPUs (AMD EPYC).", "DD-RSH-CAM relaxation of the host's own cell in our DFT code (6 atoms): 59 s on 8 vCPUs (AMD EPYC).", "DD-RSH-CAM band edges of the host in our DFT code (6 atoms): 104 s on 8 vCPUs (Intel Xeon).", "HSE06 single point of a reference in our DFT code (2 atoms): 11 s on 8 vCPUs (AMD EPYC).", "r²SCAN single point, with a search for lower states, in our DFT code, 7 runs (66 to 67 atoms): 31 to 273 s each on 8 vCPUs (AMD EPYC, Intel Xeon).", "r²SCAN single point of a reference in our DFT code (2 atoms): 2 s on 8 vCPUs (AMD EPYC).", "G₀W₀ of the host in our DFT code (6 atoms): 42 s on 16 vCPUs (AMD EPYC).", "G₀W₀ of a doped supercell in our DFT code, 4 runs (67 atoms): 44 to 144 s each on 16 vCPUs (AMD EPYC)."]}